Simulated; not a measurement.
{"formula": "BaSr2AsN", "space_group": "P4/mmm", "property": "optical response and colour of a metal", "method": {"name": "r²SCAN+rVV10", "program": "dft", "known_error": "In our tests on 21 metals, its reflectance near 633 nm missed the measured one by 4 percentage points in the median, but by 19 to 28 in copper, TiN and AuAl₂, and in an earlier test by 38 in VN."}, "notes": ["The spectrum is that of independent particles, without local fields or spin–orbit coupling. The free electrons' damping isn't calculated, but taken as 0.1 eV. The transitions between bands are smeared by 0.1 eV, and their lifetimes, which would smooth peaks and dips, are left out.", "A reflectance is a flat surface's at normal incidence, and the colour is that of its mirror reflection in daylight. They and ε are means over polarisations. The film is free-standing and has that mean ε, and the sunlight is AM1.5G. The sphere is far smaller than the wavelength, and a value for a range is a mean over photon energy."], "caution": "Some of these results are doubtful; see the notes after them.", "values": {"unscreened_plasma_energy_of_free_electrons_eV": null, "polarisation_of_plasmon_and_onset": "none, as they are those of the mean ε", "lowest_plasmon_eV": null, "interband_onset_eV": 1.17, "reflectance_percent": {"450 nm": 31, "550 nm": 30, "633 nm": 30, "650 nm": 30}, "permittivity_at_633_nm": {"ε1": 9.8, "ε2": 4.7}, "interband_ε2": {"0.5 eV": 0.31, "0.75 eV": 0.52, "1 eV": 0.6, "1.25 eV": 1.3, "1.5 eV": 2.5, "2 eV": 4.7, "3 eV": 7.0, "5 eV": 5.2}, "colour_CIELAB": {"L*": 62, "a*": 0, "b*": -1, "C*": 1}, "sunlight_absorbed_by_an_opaque_piece_percent": 71, "daylight_through_a_10_nm_film_percent": 53, "width_of_hyperbolic_range_eV": 0.0, "absorption_of_a_small_sphere_in_water_um2_per_um3": {"400 to 700 nm": 8.5, "700 to 1350 nm": 1.5}, "mean_interband_ε2_from_800_to_2500_nm": 1.0}, "structure": {"cell": {"a": 5.103, "c": 5.347}, "sites": [["Ba", "1a", 0, 0, 0], ["Sr", "2e", 0, 0.5, 0.5], ["As", "1c", 0.5, 0.5, 0], ["N", "1b", 0, 0, 0.5]], "relaxed_in": "r²SCAN+rVV10", "starting_structure": "a calculated one from the Alexandria database"}, "ground_state": {"method": "r²SCAN+rVV10", "program": "dft", "energy_above_hull_meV_per_atom": 70, "magnetic_order": "none"}, "notes_on_the_results": {"notes": ["In this method it is a semimetal, whose few free carriers depend on how the Fermi level is smeared. Their plasma energy comes out under 0.1 eV, which is too rough to count as a value, and the plasmon gets none either.", "Up to 8 eV, the mean ε₂ of the transitions between bands has local peaks of 11 at 4.1 eV and 4.5 at 6.4 eV. It first reaches 1 at 1.17 eV.", "At 633 nm, depending on the polarisation, it reflects 28% across c and 33% along c, a contrast of 5 points.", "The absorption of a small sphere of it in water has no strong, clear peak between 0.5 and 5 eV, but rises to 90 μm² per μm³ by 5 eV. The sphere's plasmon needs ε₁ near −3.5 and a small ε₂.", "From 7.11 eV to 7.47 eV, ε₁ is negative for one polarisation and positive for another, and that is the widest of several such stretches. But to count as hyperbolic it has to be larger in size than ε₂ in both, and no such range is 0.05 eV wide. Within that stretch it comes nearest at 7.32 eV, where ε is 0.26 + 3.0i across c and −1.5 + 4.3i along c.", "The remaining notes are on the crystal's structure and ground state.", "The ground state's bands, in r²SCAN+rVV10, touch or overlap only slightly, and that functional can close a real gap."]}, "run_times": {"this_property": ["r²SCAN+rVV10 single point with independent-particle optics (5 atoms, 432 k-points, 54 empty bands, k·p interpolation between the k-points): 4.2 min on 4 vCPUs (AMD EPYC)."]}}